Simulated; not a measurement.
{"formula": "Y2Pt9Sb", "space_group": "P4/mmm", "property": "Bader charges", "method": {"name": "r²SCAN, with Bader's analysis of the density", "program": "our DFT code", "known_error": "In our tests on over 100 crystals, our DFT code's and VASP's mean charges of an element differed by 0.01 e in the median, and by about 0.3 e at most, in perchlorates, where our DFT code's match a calculation with all the electrons."}, "notes": ["Sites are numbered by element in the order of the structure's list, and are given only where an element's atoms differ by 0.05 e or more.", "A Bader charge is not an oxidation state: in a salt it's usually smaller, and in an alloy it also counts how the atoms share the space.", "Our own script averages the atoms' charges, and gives any maximum of the density on a bond between two like atoms of a non-metal or metalloid to those atoms.", "Electrons between the atoms, as in an electride, count as an atom's unless the density has a maximum there.", "The values leave out spin–orbit coupling."], "values": {"mean_charges_e": {"Y": 1.81, "Pt": -0.52, "Sb": 1.07}, "charges_of_unlike_sites_e": {"Pt1": -0.35, "Pt2": -0.62, "Pt3": -0.6, "Pt4": -0.48}, "mean_basin_volumes_Å3": {"Y": 12.1, "Pt": 18.3, "Sb": 15.0}}, "structure": {"cell": {"a": 4.083, "c": 12.221}, "sites": [["Y", "2g", 0, 0, 0.3343], ["Pt", "1c", 0.5, 0.5, 0], ["Pt", "2e", 0, 0.5, 0.5], ["Pt", "2h", 0.5, 0.5, 0.3291], ["Pt", "4i", 0, 0.5, 0.1616], ["Sb", "1a", 0, 0, 0]], "relaxed_in": "r²SCAN", "starting_structure": "a calculated one from the Alexandria database"}, "ground_state": {"method": "r²SCAN", "program": "our DFT code", "energy_above_hull_meV_per_atom": 47, "magnetic_order": "none"}, "run_times": {"this_property": ["Our DFT code, r²SCAN single point with Bader charges (12 atoms, 432 k-points): 51 s on 4 vCPUs (Intel Xeon)."]}}